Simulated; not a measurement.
{"formula": "InZr3F15", "space_group": "R-3c", "property": "infrared spectrum", "method": {"name": "r²SCAN, from the harmonic vibrations at Γ and the Born charges", "program": "dft", "known_error": "In our tests of r²SCAN on 200 measured infrared and Raman lines of 41 crystals, half of the frequencies were within 1.6% and nine in ten within 7%, soft ones worst, but no intensity was compared with a measurement."}, "notes": ["By symmetry, the optical modes are 8A1g + 19Eg, seen in Raman spectra alone; 10A2u + 18Eu, seen in infrared spectra alone; and 8A1u + 11A2g, seen in neither.", "Only a few kinds of bond are examined in naming a mode's motion, so it may also stretch others.", "The lines are at their harmonic, transverse frequencies. Stability away from Γ wasn't calculated. Intensities are areas, averaged over directions and for a mole of the formula as it's written. A relative one has the largest as 100, and is null where symmetry forbids the line. Brackets give the direction of the field that is absorbed. Only the main shares of the kinetic energy are given.", "The remaining notes are on the crystal's structure and ground state.", "The gap of a halide in r²SCAN is typically 25 to 35% too narrow, by our tests."], "caution": "Some of these results are doubtful; see the notes after them.", "values": {"infrared_active_lines": 28, "strongest_line_cm-1": 231, "its_intensity_km_per_mol": 2031, "total_intensity_km_per_mol": 8602, "highest_polar_longitudinal_frequency_cm-1": 632, "lines": [{"frequency_cm-1": 61, "symmetry": "A2g", "relative_intensity": null, "raman_active": false, "kinetic_energy": "In 40%, F 36%, Zr 25%"}, {"frequency_cm-1": 65, "symmetry": "Eg", "relative_intensity": null, "raman_active": true, "kinetic_energy": "F 65%, In 19%, Zr 16%"}, {"frequency_cm-1": 71, "symmetry": "Eu (⊥ c)", "relative_intensity": 0, "raman_active": false, "kinetic_energy": "F 94%"}, {"frequency_cm-1": 75, "symmetry": "A2u (∥ c)", "relative_intensity": 0, "raman_active": false, "kinetic_energy": "F 52%, Zr 27%, In 21%"}, {"frequency_cm-1": 78, "symmetry": "Eg", "relative_intensity": null, "raman_active": true, "kinetic_energy": "F 76%, Zr 23%"}, {"frequency_cm-1": 101, "symmetry": "A1g", "relative_intensity": null, "raman_active": true, "kinetic_energy": "F 95%"}, {"frequency_cm-1": 114, "symmetry": "Eg", "relative_intensity": null, "raman_active": true, "kinetic_energy": "F 50%, In 36%"}, {"frequency_cm-1": 118, "symmetry": "A1u", "relative_intensity": null, "raman_active": false, "kinetic_energy": "F 90%"}, {"frequency_cm-1": 118, "symmetry": "A1g", "relative_intensity": null, "raman_active": true, "kinetic_energy": "Zr 51%, F 49%"}, {"frequency_cm-1": 124, "symmetry": "Eg", "relative_intensity": null, "raman_active": true, "kinetic_energy": "F 65%, Zr 34%"}, {"frequency_cm-1": 132, "symmetry": "Eu (⊥ c)", "relative_intensity": 4, "raman_active": false, "kinetic_energy": "F 48%, In 35%, Zr 18%"}, {"frequency_cm-1": 141, "symmetry": "A2u (∥ c)", "relative_intensity": 2, "raman_active": false, "kinetic_energy": "F 64%, Zr 29%"}, {"frequency_cm-1": 150, "symmetry": "A2g", "relative_intensity": null, "raman_active": false, "kinetic_energy": "F 83%, Zr 17%"}, {"frequency_cm-1": 156, "symmetry": "Eu (⊥ c)", "relative_intensity": 3, "raman_active": false, "kinetic_energy": "F 77%, Zr 22%"}, {"frequency_cm-1": 187, "symmetry": "Eg", "relative_intensity": null, "raman_active": true, "kinetic_energy": "F 73%, Zr 20%"}, {"frequency_cm-1": 191, "symmetry": "A2g", "relative_intensity": null, "raman_active": false, "kinetic_energy": "F 66%, In 19%"}, {"frequency_cm-1": 192, "symmetry": "A2u (∥ c)", "relative_intensity": 0, "raman_active": false, "kinetic_energy": "F 63%, In 22%, Zr 15%"}, {"frequency_cm-1": 196, "symmetry": "Eu (⊥ c)", "relative_intensity": 0, "raman_active": false, "kinetic_energy": "F 81%"}, {"frequency_cm-1": 199, "symmetry": "Eu (⊥ c)", "relative_intensity": 6, "raman_active": false, "kinetic_energy": "F 91%"}, {"frequency_cm-1": 202, "symmetry": "Eg", "relative_intensity": null, "raman_active": true, "kinetic_energy": "F 86%"}, {"frequency_cm-1": 204, "symmetry": "A1u", "relative_intensity": null, "raman_active": false, "kinetic_energy": "F 100%"}, {"frequency_cm-1": 207, "symmetry": "A2g", "relative_intensity": null, "raman_active": false, "kinetic_energy": "F 73%, Zr 21%"}, {"frequency_cm-1": 210, "symmetry": "A2u (∥ c)", "relative_intensity": 0, "raman_active": false, "kinetic_energy": "F 78%, Zr 21%"}, {"frequency_cm-1": 218, "symmetry": "A2g", "relative_intensity": null, "raman_active": false, "kinetic_energy": "Zr 54%, F 46%"}, {"frequency_cm-1": 222, "symmetry": "A1u", "relative_intensity": null, "raman_active": false, "kinetic_energy": "F 95%"}, {"frequency_cm-1": 223, "symmetry": "A1g", "relative_intensity": null, "raman_active": true, "kinetic_energy": "F 75%, Zr 25%"}, {"frequency_cm-1": 224, "symmetry": "Eg", "relative_intensity": null, "raman_active": true, "kinetic_energy": "F 86%"}, {"frequency_cm-1": 231, "symmetry": "A2g", "relative_intensity": null, "raman_active": false, "kinetic_energy": "F 73%, In 18%"}, {"frequency_cm-1": 231, "symmetry": "Eu (⊥ c)", "relative_intensity": 100, "raman_active": false, "kinetic_energy": "F 61%, Zr 39%"}, {"frequency_cm-1": 238, "symmetry": "Eu (⊥ c)", "relative_intensity": 2, "raman_active": false, "kinetic_energy": "F 79%"}, {"frequency_cm-1": 244, "symmetry": "A2u (∥ c)", "relative_intensity": 58, "raman_active": false, "kinetic_energy": "F 65%, Zr 23%"}, {"frequency_cm-1": 246, "symmetry": "Eg", "relative_intensity": null, "raman_active": true, "kinetic_energy": "F 72%"}, {"frequency_cm-1": 247, "symmetry": "A1g", "relative_intensity": null, "raman_active": true, "kinetic_energy": "F 89%"}, {"frequency_cm-1": 249, "symmetry": "Eu (⊥ c)", "relative_intensity": 2, "raman_active": false, "kinetic_energy": "F 88%"}, {"frequency_cm-1": 255, "symmetry": "Eg", "relative_intensity": null, "raman_active": true, "kinetic_energy": "F 84%"}, {"frequency_cm-1": 255, "symmetry": "A2u (∥ c)", "relative_intensity": 0, "raman_active": false, "kinetic_energy": "F 93%"}, {"frequency_cm-1": 261, "symmetry": "Eu (⊥ c)", "relative_intensity": 2, "raman_active": false, "kinetic_energy": "F 89%"}, {"frequency_cm-1": 283, "symmetry": "Eg", "relative_intensity": null, "raman_active": true, "kinetic_energy": "F 92%"}, {"frequency_cm-1": 299, "symmetry": "A2g", "relative_intensity": null, "raman_active": false, "kinetic_energy": "F 93%"}, {"frequency_cm-1": 306, "symmetry": "Eu (⊥ c)", "relative_intensity": 4, "raman_active": false, "kinetic_energy": "F 51%, Zr 47%"}, {"frequency_cm-1": 308, "symmetry": "Eg", "relative_intensity": null, "raman_active": true, "kinetic_energy": "F 55%, Zr 42%"}, {"frequency_cm-1": 310, "symmetry": "A1u", "relative_intensity": null, "raman_active": false, "kinetic_energy": "F 99%"}, {"frequency_cm-1": 319, "symmetry": "A1g", "relative_intensity": null, "raman_active": true, "kinetic_energy": "F 100%"}, {"frequency_cm-1": 322, "symmetry": "Eu (⊥ c)", "relative_intensity": 3, "raman_active": false, "kinetic_energy": "F 79%, Zr 18%"}, {"frequency_cm-1": 327, "symmetry": "Eg", "relative_intensity": null, "raman_active": true, "kinetic_energy": "F 97%", "motion": "stretches Zr–F"}, {"frequency_cm-1": 331, "symmetry": "A2u (∥ c)", "relative_intensity": 8, "raman_active": false, "kinetic_energy": "F 57%, Zr 34%"}, {"frequency_cm-1": 348, "symmetry": "Eu (⊥ c)", "relative_intensity": 5, "raman_active": false, "kinetic_energy": "F 65%, Zr 32%"}, {"frequency_cm-1": 351, "symmetry": "Eg", "relative_intensity": null, "raman_active": true, "kinetic_energy": "F 75%, Zr 23%"}, {"frequency_cm-1": 356, "symmetry": "A1u", "relative_intensity": null, "raman_active": false, "kinetic_energy": "Zr 83%, F 17%"}, {"frequency_cm-1": 369, "symmetry": "Eu (⊥ c)", "relative_intensity": 0, "raman_active": false, "kinetic_energy": "F 73%, Zr 26%"}, {"frequency_cm-1": 374, "symmetry": "Eg", "relative_intensity": null, "raman_active": true, "kinetic_energy": "F 99%", "motion": "stretches Zr–F"}, {"frequency_cm-1": 374, "symmetry": "A1u", "relative_intensity": null, "raman_active": false, "kinetic_energy": "F 100%"}, {"frequency_cm-1": 383, "symmetry": "A1g", "relative_intensity": null, "raman_active": true, "kinetic_energy": "F 99%"}, {"frequency_cm-1": 393, "symmetry": "A2g", "relative_intensity": null, "raman_active": false, "kinetic_energy": "F 53%, Zr 39%", "motion": "stretches Zr–F"}, {"frequency_cm-1": 408, "symmetry": "Eg", "relative_intensity": null, "raman_active": true, "kinetic_energy": "Zr 52%, F 47%"}, {"frequency_cm-1": 408, "symmetry": "Eu (⊥ c)", "relative_intensity": 8, "raman_active": false, "kinetic_energy": "F 99%", "motion": "stretches Zr–F"}, {"frequency_cm-1": 419, "symmetry": "Eg", "relative_intensity": null, "raman_active": true, "kinetic_energy": "F 95%", "motion": "stretches Zr–F"}, {"frequency_cm-1": 422, "symmetry": "A2g", "relative_intensity": null, "raman_active": false, "kinetic_energy": "F 88%", "motion": "stretches Zr–F"}, {"frequency_cm-1": 427, "symmetry": "Eu (⊥ c)", "relative_intensity": 0, "raman_active": false, "kinetic_energy": "F 97%", "motion": "stretches Zr–F"}, {"frequency_cm-1": 431, "symmetry": "A1g", "relative_intensity": null, "raman_active": true, "kinetic_energy": "F 94%", "motion": "stretches Zr–F"}, {"frequency_cm-1": 434, "symmetry": "Eg", "relative_intensity": null, "raman_active": true, "kinetic_energy": "F 94%", "motion": "stretches Zr–F"}, {"frequency_cm-1": 442, "symmetry": "A2u (∥ c)", "relative_intensity": 6, "raman_active": false, "kinetic_energy": "F 97%", "motion": "stretches Zr–F"}, {"frequency_cm-1": 444, "symmetry": "A2u (∥ c)", "relative_intensity": 41, "raman_active": false, "kinetic_energy": "F 96%", "motion": "stretches Zr–F"}, {"frequency_cm-1": 450, "symmetry": "Eu (⊥ c)", "relative_intensity": 61, "raman_active": false, "kinetic_energy": "F 95%", "motion": "stretches Zr–F"}, {"frequency_cm-1": 460, "symmetry": "A2g", "relative_intensity": null, "raman_active": false, "kinetic_energy": "F 96%", "motion": "stretches Zr–F"}, {"frequency_cm-1": 480, "symmetry": "Eg", "relative_intensity": null, "raman_active": true, "kinetic_energy": "F 92%", "motion": "stretches In–F and Zr–F"}, {"frequency_cm-1": 482, "symmetry": "Eu (⊥ c)", "relative_intensity": 81, "raman_active": false, "kinetic_energy": "F 92%", "motion": "stretches In–F and Zr–F"}, {"frequency_cm-1": 489, "symmetry": "A2u (∥ c)", "relative_intensity": 27, "raman_active": false, "kinetic_energy": "F 92%", "motion": "stretches In–F and Zr–F"}, {"frequency_cm-1": 491, "symmetry": "A2g", "relative_intensity": null, "raman_active": false, "kinetic_energy": "F 92%", "motion": "stretches In–F and Zr–F"}, {"frequency_cm-1": 524, "symmetry": "A1u", "relative_intensity": null, "raman_active": false, "kinetic_energy": "F 100%", "motion": "stretches Zr–F"}, {"frequency_cm-1": 583, "symmetry": "A1g", "relative_intensity": null, "raman_active": true, "kinetic_energy": "F 99%", "motion": "stretches In–F and Zr–F"}, {"frequency_cm-1": 600, "symmetry": "Eu (⊥ c)", "relative_intensity": 0, "raman_active": false, "kinetic_energy": "F 99%", "motion": "stretches Zr–F"}, {"frequency_cm-1": 625, "symmetry": "A1u", "relative_intensity": null, "raman_active": false, "kinetic_energy": "F 99%", "motion": "stretches Zr–F"}, {"frequency_cm-1": 635, "symmetry": "Eg", "relative_intensity": null, "raman_active": true, "kinetic_energy": "F 97%", "motion": "stretches Zr–F"}]}, "structure": {"cell": {"a": 12.125, "c": 11.135}, "sites": [["In", "6a", 0, 0, 0.25], ["Zr", "18e", 0.4304, 0, 0.25], ["F", "18e", 0.7119, 0, 0.25], ["F", "36f", 0.0513, 0.4753, 0.6236], ["F", "36f", 0.0761, 0.1593, 0.1393]], "relaxed_in": "r²SCAN", "starting_structure": "a calculated one from the Materials Project"}, "ground_state": {"method": "r²SCAN", "program": "dft", "energy_above_hull_meV_per_atom": 0, "magnetic_order": "none"}, "notes_on_the_results": {"notes": ["The second strongest line, at 482 cm⁻¹, is 81% as strong as the strongest, so a small error could make them change places.", "The Born charges, as means over directions and each element's atoms, are 3.50 for In, 5.30 for Zr and −1.29 for F. A line's dipole needn't follow from the mean Born charges, since their principal values run from −2.71 to −0.62 for F."]}, "run_times": {"this_property": ["r²SCAN DFPT Γ-point phonons, permittivity and Born charges with their ground state (38 atoms, 3×3×3 k-mesh, further k-points of its own for the field's response): 83 s on 16 vCPUs (Intel Xeon)."]}}